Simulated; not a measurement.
{"formula": "Zr2Ru3Sb2", "space_group": "R3m", "property": "Mössbauer parameters", "of": {"nucleus": "99Ru"}, "method": {"name": "r²SCAN", "program": "dft", "known_error": "In our tests its isomer shifts missed 11 measured ones by 0.06 mm/s on average, of a range of 1.9."}, "notes": ["The parameters are for atoms at rest. Velocities are for the γ ray of 89.4 keV. The coupling is eQVzz, for the excited level's tabulated quadrupole moment Q of +231 mb (Stone, IAEA, INDC(NDS)-0833, 2021). A site's number counts its element's sites in the structure's order.", "The isomer shift is against Ru metal, from the density at the nucleus by a straight line that is fitted to the measured shifts of 11 sites. Four of those are complex ions, which we calculated in salts of our own choice. We haven't compared this nucleus's calculated couplings with measured ones.", "Spin–orbit coupling is left out, which can move the gradients at and beside Sb. In our tests it moved some heavy elements' by next to nothing, and Bi's in Bi₂Se₃ by over half."], "caution": "The crystal's structure or ground state is in some doubt; see the notes after the results.", "values": {"sites": {"Ru1": {"isomer_shift_mm_per_s": -0.48, "quadrupole_coupling_mm_per_s": 0.34, "Vzz_1e21_V_per_m2": 4.35, "asymmetry": 0, "Vzz_axis": "along c (along its bonds to Sb and Zr)"}, "Ru2": {"isomer_shift_mm_per_s": -0.47, "quadrupole_coupling_mm_per_s": -0.16, "Vzz_1e21_V_per_m2": -2.05, "asymmetry": 0, "Vzz_axis": "along c (along its bonds to Sb and Zr)"}, "Ru3": {"isomer_shift_mm_per_s": -0.67, "quadrupole_coupling_mm_per_s": -0.08, "Vzz_1e21_V_per_m2": -1.03, "asymmetry": 0, "Vzz_axis": "along c (along its bonds to Sb and Zr)"}}, "mean_isomer_shift_mm_per_s": -0.54}, "structure": {"cell": {"a": 4.504, "c": 21.958}, "sites": [["Zr", "3a", 0, 0, 0], ["Zr", "3a", 0, 0, 0.4922], ["Ru", "3a", 0, 0, 0.1245], ["Ru", "3a", 0, 0, 0.6185], ["Ru", "3a", 0, 0, 0.8729], ["Sb", "3a", 0, 0, 0.2511], ["Sb", "3a", 0, 0, 0.7433]], "relaxed_in": "r²SCAN", "starting_structure": "a calculated one from the Open Quantum Materials Database"}, "ground_state": {"method": "r²SCAN", "program": "dft", "energy_above_hull_meV_per_atom": 0, "magnetic_order": "none"}, "notes_on_the_results": {"notes": ["By Löwdin's projections, Ru1's d orbitals hold 7.59 electrons, and dxy + dx²−y² − (dxz + dyz)/2 − dz² is +0.12, with z along the axis of Vzz; Ru2's d orbitals hold 7.61 electrons, and dxy + dx²−y² − (dxz + dyz)/2 − dz² is −0.06, with z along the axis of Vzz; Ru3's d orbitals hold 7.57 electrons, and dxy + dx²−y² − (dxz + dyz)/2 − dz² is −0.05, with z along the axis of Vzz. These counts move charge from anions to cations, so they compare only between sites with like neighbours, and to about 0.03 electron. A positive imbalance makes Vzz more positive, but uneven p orbitals, which aren't counted, often outweigh it.", "The remaining notes are on the crystal's structure and ground state.", "Without spin–orbit coupling, a narrow gap in r²SCAN of a compound of Sb, Te, Hg or Tl can be too wide as well as too narrow."]}, "run_times": {"this_property": ["r²SCAN single point with electric field gradients (7 atoms, 320 k-points): 9 s on 4 vCPUs (AMD EPYC).", "r²SCAN single point (7 atoms, 320 k-points): 11 s on 4 vCPUs (AMD EPYC).", "Together these used 80 vCPU-seconds."]}}